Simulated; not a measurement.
{"material": "amorphous Zr₀.₆Dy₀.₄O₁.₅₄N₀.₁₇ on Ge", "family": "amorphous insulators on silicon, germanium and other cubic channels", "design": {"channel": "Ge", "host": "Zr", "guest": "Dy", "share": 0.4, "nitrogen": 0.1}, "what": "one cell of amorphous Zr₀.₆Dy₀.₄O₁.₅₄N₀.₁₇", "formula": "Dy14Zr21N6O54", "method": "Quenched from the melt with the learned potential PET-MAD, which also gave the vibrations, and relaxed with its cell in r²SCAN (our DFT code). The gap with vibrations is from one snapshot, so its difference from the gap at rest is noisy. A gap is at Γ. It passes over one filled level for every 20 anions, and up to as many empty ones that are spread over fewer than ten atoms. The optical permittivity is from r²SCAN in VASP.", "check_against_measurements": {"summary": "This method failed its check, against internal photoemission from one group on 12 channels and photoemission from seven groups on silicon. Between channels, a change in the insulator's conduction edge over the channel's valence edge was 0.68 eV off (root mean square), where 0.5 was allowed and predicting no change gives 0.70. A change of insulator was 0.69 eV off for electrons, against 0.64, and 0.87 for holes, against 0.92. Without silica, both were about twice as far off as predicting no change. Against internal photoemission, the conduction edges of insulators other than silica lay 0.5 eV too low on silicon, on average, and 0.5 eV too high on germanium. Barriers for holes were 0.7 eV too high on average, and Al₂O₃'s and HfO₂'s on silicon 0.9 to 2.3 eV too high. Nine of the alloy channels weren't compared, SiGe among them. The channel's gap, which the barrier for electrons subtracts, is unchecked, as are the density, the permittivity and the bonds.", "properties": {}}, "known_limit": "Where our DFT code holds a lanthanide's 4f shell in the core, it uses pslibrary's PAW files with an added f projector. That projector was set by agreement with VASP, so a repeat in VASP isn't wholly independent.", "caveats": ["The learned potential treated Dy as Y. DFT has Dy with its 4f shell in the core, so the edges leave out any 4f levels.", "By our own rule, a cell is partly crystallised if its cations' strongest Bragg peak is over half a perfect crystal's. Glassy ones have 0.15 to 0.4 of it, and some lie between.", "The hybrid's gaps of these glasses can miss those of real films by about 2 eV either way. Silica's is 9.9 eV against a measured 8.9 (Afanas'ev and Stesmans, 2000)."], "quench_ps": 13.8, "partly_crystallised": false, "density_g_cm3": 6.126, "optical_permittivity_zz": 4.231, "gap_ev": {"r2scan": 3.645, "hse06": 4.525, "dielectric_dependent_pbe0": 5.16, "dielectric_dependent_pbe0_with_vibrations": 5.179}, "cations": {"Dy": {"anions_around": 6.143, "median_bond_angstrom": 2.29}, "Zr": {"anions_around": 5.857, "median_bond_angstrom": 2.123}}, "largest_force_left_ev_angstrom": 0.038, "structure_from_learned_potential": {"lattice_angstrom": [[11.178, 0.0, 0.0], [0.0, 11.178, 0.0], [0.0, 0.0, 11.178]], "sites_fractional": [["Zr", 0.508, 0.9552, 0.759], ["Dy", 0.3629, 0.4597, 0.8506], ["O", 0.0399, 0.3868, 0.408], ["Dy", 0.2216, 0.6823, 0.3193], ["O", 0.5534, 0.5259, 0.5559], ["N", 0.7208, 0.2935, 0.8352], ["O", 0.1311, 0.8586, 0.2738], ["Dy", 0.3794, 0.811, 0.0521], ["O", 0.8288, 0.2587, 0.1289], ["Zr", 0.9998, 0.0753, 0.0019], ["O", 0.0279, 0.6673, 0.3916], ["O", 0.5491, 0.8772, 0.1028], ["Dy", 0.442, 0.5107, 0.1423], ["O", 0.8568, 0.0059, 0.9092], ["O", 0.788, 0.4734, 0.6024], ["O", 0.9162, 0.169, 0.4095], ["O", 0.0796, 0.9404, 0.9224], ["O", 0.6079, 0.0332, 0.8884], ["O", 0.3334, 0.5942, 0.6996], ["O", 0.584, 0.498, 0.3092], ["Dy", 0.0287, 0.0707, 0.5525], ["O", 0.6147, 0.0127, 0.6149], ["Zr", 0.9425, 0.8742, 0.7875], ["O", 0.3718, 0.3757, 0.2756], ["Zr", 0.2207, 0.5009, 0.6001], ["O", 0.8278, 0.464, 0.3646], ["Zr", 0.977, 0.5298, 0.271], ["O", 0.2394, 0.7677, 0.5012], ["O", 0.3639, 0.6822, 0.196], ["Zr", 0.8852, 0.3271, 0.4953], ["Dy", 0.5875, 0.2189, 0.974], ["Zr", 0.2147, 0.9948, 0.7933], ["Zr", 0.3067, 0.2336, 0.0345], ["Zr", 0.1974, 0.3378, 0.3162], ["N", 0.5094, 0.2875, 0.558], ["O", 0.7775, 0.5439, 0.8859], ["O", 0.8632, 0.0058, 0.6644], ["Zr", 0.1745, 0.0296, 0.2611], ["O", 0.5232, 0.782, 0.7388], ["O", 0.9889, 0.432, 0.8573], ["O", 0.9876, 0.044, 0.186], ["Zr", 0.0662, 0.7696, 0.5489], ["Dy", 0.5991, 0.6439, 0.8582], ["Zr", 0.455, 0.4219, 0.4353], ["N", 0.8563, 0.493, 0.1237], ["O", 0.3043, 0.4093, 0.0353], ["O", 0.4136, 0.2535, 0.8897], ["Dy", 0.7578, 0.8825, 0.5173], ["O", 0.967, 0.7156, 0.8673], ["O", 0.6076, 0.3987, 0.076], ["O", 0.1699, 0.1374, 0.6855], ["O", 0.7053, 0.0184, 0.3682], ["O", 0.7004, 0.254, 0.3402], ["Zr", 0.614, 0.1436, 0.486], ["Zr", 0.9436, 0.8212, 0.2768], ["O", 0.6815, 0.0804, 0.1293], ["N", 0.224, 0.3818, 0.7317], ["O", 0.7213, 0.7806, 0.9238], ["O", 0.545, 0.4689, 0.7939], ["O", 0.1816, 0.2071, 0.1849], ["O", 0.166, 0.1544, 0.9269], ["Dy", 0.509, 0.0316, 0.2289], ["Zr", 0.826, 0.1677, 0.7512], ["Zr", 0.8135, 0.1271, 0.2578], ["Zr", 0.7022, 0.9294, 0.0199], ["O", 0.8345, 0.8577, 0.1287], ["O", 0.4521, 0.1777, 0.1165], ["O", 0.457, 0.0984, 0.408], ["O", 0.2743, 0.3473, 0.4842], ["O", 0.4452, 0.6273, 0.9715], ["N", 0.0946, 0.9008, 0.6853], ["O", 0.1858, 0.1108, 0.4203], ["O", 0.8053, 0.7486, 0.3638], ["O", 0.3211, 0.9746, 0.178], ["Zr", 0.8437, 0.384, 0.9563], ["Dy", 0.8652, 0.677, 0.0252], ["Dy", 0.33, 0.1687, 0.5561], ["Zr", 0.6336, 0.3825, 0.6689], ["O", 0.7407, 0.2347, 0.5936], ["O", 0.0709, 0.5969, 0.6228], ["O", 0.3627, 0.0086, 0.6697], ["O", 0.1546, 0.4959, 0.2423], ["N", 0.9632, 0.2553, 0.6519], ["O", 0.3378, 0.5638, 0.4521], ["Dy", 0.9131, 0.5749, 0.7374], ["Dy", 0.7018, 0.6012, 0.4476], ["O", 0.9693, 0.9055, 0.4498], ["Dy", 0.4317, 0.706, 0.571], ["O", 0.8814, 0.7597, 0.6443], ["Zr", 0.722, 0.3989, 0.2148], ["Zr", 0.0895, 0.2828, 0.7871], ["O", 0.9997, 0.6843, 0.1698], ["O", 0.3567, 0.9246, 0.8858], ["O", 0.6051, 0.7619, 0.5], ["O", 0.9412, 0.2166, 0.9028]]}, "structure_after_r2scan": {"lattice_angstrom": [[11.212, 0.077, -0.163], [0.077, 11.258, 0.104], [-0.163, 0.104, 11.039]], "sites_fractional": [["Zr", 0.5109, 0.9532, 0.7575], ["Dy", 0.3659, 0.4561, 0.8508], ["O", 0.0334, 0.3784, 0.4005], ["Dy", 0.2153, 0.6825, 0.314], ["O", 0.5511, 0.5293, 0.5541], ["N", 0.7229, 0.2934, 0.8366], ["O", 0.127, 0.8612, 0.2724], ["Dy", 0.3844, 0.8094, 0.0537], ["O", 0.8115, 0.262, 0.1225], ["Zr", 0.0058, 0.0724, 0.0024], ["O", 0.0265, 0.6668, 0.3946], ["O", 0.554, 0.8742, 0.1045], ["Dy", 0.4354, 0.5093, 0.1433], ["O", 0.8605, 0.0067, 0.9081], ["O", 0.7867, 0.4749, 0.6027], ["O", 0.9138, 0.1666, 0.4107], ["O", 0.0859, 0.9389, 0.9234], ["O", 0.6109, 0.0373, 0.886], ["O", 0.3371, 0.5908, 0.697], ["O", 0.5794, 0.5003, 0.3076], ["Dy", 0.0288, 0.0709, 0.5535], ["O", 0.6179, 0.0125, 0.616], ["Zr", 0.9486, 0.8748, 0.7883], ["O", 0.3689, 0.3704, 0.2754], ["Zr", 0.2199, 0.5038, 0.5982], ["O", 0.8238, 0.4691, 0.3657], ["Zr", 0.9746, 0.5284, 0.2754], ["O", 0.2383, 0.7682, 0.4986], ["O", 0.3604, 0.6802, 0.1968], ["Zr", 0.8786, 0.3243, 0.4926], ["Dy", 0.5927, 0.2189, 0.9815], ["Zr", 0.2193, 0.9962, 0.7952], ["Zr", 0.3107, 0.2323, 0.0356], ["Zr", 0.1942, 0.334, 0.3141], ["N", 0.5093, 0.2897, 0.5592], ["O", 0.7786, 0.5462, 0.8832], ["O", 0.8667, 0.0067, 0.6633], ["Zr", 0.1791, 0.0282, 0.263], ["O", 0.5194, 0.7808, 0.7353], ["O", 0.9878, 0.4305, 0.8564], ["O", 0.9841, 0.0502, 0.186], ["Zr", 0.0684, 0.7715, 0.5503], ["Dy", 0.5955, 0.6423, 0.8582], ["Zr", 0.4508, 0.4244, 0.4352], ["N", 0.8551, 0.4926, 0.1244], ["O", 0.301, 0.4069, 0.0332], ["O", 0.4172, 0.2552, 0.8924], ["Dy", 0.7591, 0.8817, 0.5163], ["O", 0.9693, 0.7148, 0.8695], ["O", 0.5971, 0.4024, 0.0757], ["O", 0.1723, 0.1391, 0.6844], ["O", 0.702, 0.0235, 0.3683], ["O", 0.7057, 0.2596, 0.3426], ["Zr", 0.6138, 0.1452, 0.4872], ["Zr", 0.9429, 0.8184, 0.2776], ["O", 0.6813, 0.0756, 0.1291], ["N", 0.2206, 0.3845, 0.7326], ["O", 0.7173, 0.7818, 0.9205], ["O", 0.5467, 0.4684, 0.7943], ["O", 0.1832, 0.2029, 0.1813], ["O", 0.1718, 0.151, 0.9268], ["Dy", 0.5136, 0.0242, 0.2335], ["Zr", 0.826, 0.1639, 0.7559], ["Zr", 0.8119, 0.1304, 0.2567], ["Zr", 0.7027, 0.9286, 0.0182], ["O", 0.8386, 0.8559, 0.1244], ["O", 0.4564, 0.1724, 0.1206], ["O", 0.4561, 0.0991, 0.41], ["O", 0.2722, 0.3501, 0.484], ["O", 0.4452, 0.6275, 0.9727], ["N", 0.099, 0.9015, 0.686], ["O", 0.186, 0.1117, 0.421], ["O", 0.8028, 0.7509, 0.3636], ["O", 0.325, 0.9683, 0.1846], ["Zr", 0.8451, 0.3844, 0.9555], ["Dy", 0.8655, 0.6767, 0.0231], ["Dy", 0.3314, 0.1699, 0.5556], ["Zr", 0.6359, 0.3845, 0.6706], ["O", 0.74, 0.235, 0.5955], ["O", 0.0735, 0.6009, 0.6284], ["O", 0.364, 0.0099, 0.6696], ["O", 0.1525, 0.4952, 0.2448], ["N", 0.9614, 0.2521, 0.6525], ["O", 0.3335, 0.5656, 0.4478], ["Dy", 0.9135, 0.5773, 0.7359], ["Dy", 0.6969, 0.6033, 0.4448], ["O", 0.9678, 0.9059, 0.4488], ["Dy", 0.4307, 0.7055, 0.5663], ["O", 0.8848, 0.7633, 0.6441], ["Zr", 0.7182, 0.4036, 0.2133], ["Zr", 0.0908, 0.2822, 0.7869], ["O", 0.0011, 0.682, 0.1714], ["O", 0.3639, 0.9248, 0.8871], ["O", 0.6041, 0.765, 0.4983], ["O", 0.9454, 0.2162, 0.9056]]}, "run_times": ["r²SCAN and HSE06 on the channel's crystal in our DFT code (8 atoms): 44 s on 16 vCPUs (Intel Xeon).", "melt, quench and vibrations of the glass with PET-MAD, 6 runs (95 atoms): 856 to 985 s each on 4 vCPUs (Intel Xeon).", "r²SCAN relaxation of the glass in our DFT code, 6 runs (95 atoms): 174 to 399 s each on 16 vCPUs (AMD EPYC, Intel Xeon).", "levels of the glass in our DFT code, once with HSE06 and twice with dielectric-dependent PBE0, 6 runs (95 atoms): 285 to 389 s each on 16 vCPUs (AMD EPYC, Intel Xeon).", "melt and quench of the insulator on the channel with PET-MAD, 10 runs (225 atoms): 520 to 1,247 s each on 16 vCPUs (AMD EPYC, Intel Xeon).", "r²SCAN relaxation of the stack in our DFT code, 10 runs (225 atoms): 283 to 446 s each on 16 vCPUs (AMD EPYC)."]}